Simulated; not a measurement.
{"material": "amorphous SiO₂/largely crystalline HfO₂ with an oxide layer of 75% Ge and 25% Mg", "family": "dipole layers between amorphous silica and largely crystalline hafnia", "design": {"dopant": "Mg", "codopant": "Ge", "share": 75}, "added_cations_1e14_per_cm2": {"Ge": 5.44, "Mg": 1.81}, "method": "Learned potentials made this structure. NEP89 quenched the two films, and PET-MAD relaxed them, and then, with every mass set to 25 u, melted the middle of the stack at 5000 K, held it at 3200 K for 4.5 ps, cooled it to 1400 K in 9 ps and then to 100 K, and relaxed it. r²SCAN at 500 eV (PAW, Γ point, dipole correction) then relaxed it for up to 12 steps, towards 0.12 eV/Å. Atoms tagged 0 stayed where the potentials put them, and those tagged 2 moved as one body. The undoped stacks' and crystalline oxides' values were calculated beforehand in the DFT code, with the same PAW files. A threshold shift is the vacuum step of a blank, which is the same stack with a layer of HfO₂, less this stack's.", "check_against_measurements": "This method missed its check: for six elements, differences between mean shifts were 0.32 V off, where 0.25 was allowed and predicting no change gives 0.44. That supports a large change's direction, and not its size. The other quantities are unchecked. No measured shift was compared for Ge.", "limits": "There is no silicon channel, gate metal or fixed charge, and the layer was put at the interface by hand. The potentials have no explicit long-range electrostatics. PET-MAD's energies favour large dipoles more than r²SCAN's do, so it probably exaggerates differences between layers. The slab's free faces can set its gap. The melt's height is fixed by an assumed volume for each oxide, which the added thickness mostly repeats.", "note": "This is one small glass. Its step scatters from glass to glass by 0.6 to 1.2 V, depending on the layer, so only the mean of many is a prediction. A state's shares are as the DFT code divides it among the atoms, and another division would give other shares.", "zero_of_the_shifts": "The blank only adds HfO₂ to HfO₂, which should shift nothing, yet its vacuum step lies 0.26 ± 0.05 V from that of the stack with no layer, for an unknown cause. So the zero of these shifts is unsure by about that much, and those from the blank were mostly more negative than the measured ones. This layer's mean shift is negative from the blank and positive from the stack with no layer, so the calculation doesn't show which way it moves a threshold.", "threshold_shift_of_all_cells_V": {"mean": -0.193, "standard_error": 0.07, "cells": 127, "mean_from_the_stack_with_no_layer": 0.063}, "r2SCAN": {"vacuum_step_hafnia_less_silica_eV": -1.05, "slab_gap_eV": 4.068, "highest_filled_state_shares": {"O": 0.95, "Si": 0.0, "Hf": 0.01, "Ge": 0.02, "Mg": 0.01}, "lowest_empty_state_shares": {"O": 0.6, "Si": 0.02, "Hf": 0.14, "Ge": 0.2, "Mg": 0.03}, "threshold_shift_V": -0.095, "largest_force_left_eV_per_angstrom": 0.052, "dopants": {"Ge": {"effective_coordination_number": 4.17, "oxygen_bond_angstrom": 1.777, "share_of_its_oxygens_on_Si": 0.3, "share_of_its_oxygens_on_Hf": 0.52}, "Mg": {"effective_coordination_number": 3.61, "oxygen_bond_angstrom": 2.004, "share_of_its_oxygens_on_Si": 0.29, "share_of_its_oxygens_on_Hf": 0.43}}, "Si_O_Si_bridges": 43, "oxygens_on_one_Si": 10, "O_O_bonds": 0}, "structure_from_the_learned_potentials": {"cell_angstrom": [10.5, 10.5, 29.0], "elements": "O O O O O O O O O Si O O Si Si O Si Si Si O O O O O O O Si O O O O O Si O O O O O O O O O O Si Si Si O Si O O O Si O O O Si Si O O Si Si Si O Si O Si Si O O Si O Si Si O Hf O O Hf Hf Hf O O Hf Hf O O O O Hf O O O O Hf Hf Hf Hf Hf O O O O Hf Hf O O O Hf O Hf O O O Hf Hf O O Hf O O Hf O Hf O O O Hf Hf O O O O O O Hf O O O O O O O O O O Ge O O Ge O O Mg O Mg O O O O Ge O O O Ge O Ge O Ge", "tags": "0110111011010100010100100010011100100001110011011111110100010000010011112111221212211112112211111122211222221222112122222212122111112212221211111111111111111111111111", "positions_angstrom": [[2.528, 2.356, 7.881], [2.419, 0.567, 17.668], [9.419, 0.148, 10.792], [9.384, 2.866, 5.608], [2.502, 2.025, 12.384], [1.174, 4.221, 11.733], [10.064, 10.333, 13.422], [5.701, 1.542, 8.266], [4.163, 1.784, 10.317], [1.859, 7.926, 10.024], [9.777, 0.232, 5.878], [1.213, 6.655, 10.793], [1.121, 2.605, 8.655], [9.372, 0.752, 12.284], [4.651, 5.591, 5.339], [5.046, 5.304, 8.493], [5.757, 1.38, 6.654], [9.901, 9.443, 9.864], [10.267, 6.33, 7.694], [7.814, 1.041, 12.6], [6.161, 8.542, 7.996], [0.676, 4.146, 8.499], [4.689, 8.132, 13.045], [8.3, 8.687, 6.327], [2.06, 7.514, 8.479], [2.782, 2.344, 6.263], [3.987, 10.378, 12.282], [6.246, 7.569, 5.553], [6.214, 5.723, 7.461], [9.337, 8.052, 10.431], [1.003, 9.292, 10.013], [1.477, 5.743, 12.1], [2.756, 3.814, 5.575], [6.211, 10.37, 6.179], [6.763, 2.236, 10.577], [10.495, 1.789, 7.814], [9.468, 9.701, 8.333], [2.093, 6.323, 6.17], [4.251, 1.66, 6.041], [5.604, 8.929, 10.57], [1.203, 2.115, 10.161], [7.151, 6.904, 10.042], [6.706, 8.83, 6.499], [8.045, 3.649, 6.195], [4.396, 8.924, 11.638], [6.5, 1.624, 14.912], [3.29, 5.213, 6.157], [9.217, 3.505, 18.201], [10.253, 2.137, 12.319], [4.774, 6.674, 9.328], [3.938, 1.489, 11.891], [5.393, 4.009, 9.369], [5.208, 2.092, 12.655], [8.518, 6.437, 12.348], [1.117, 7.121, 7.208], [6.78, 2.255, 12.206], [1.428, 1.684, 5.614], [7.371, 4.934, 5.367], [9.78, 4.975, 8.46], [1.154, 2.62, 11.694], [6.162, 5.963, 5.856], [6.855, 2.518, 6.218], [9.676, 9.382, 6.762], [8.59, 4.231, 7.635], [10.389, 1.69, 6.182], [5.956, 7.796, 9.434], [3.717, 4.89, 7.688], [0.492, 8.458, 6.517], [8.283, 7.17, 16.482], [9.245, 5.391, 9.943], [5.496, 2.408, 9.597], [8.589, 6.664, 10.731], [3.572, 9.059, 23.661], [7.978, 3.036, 14.785], [1.301, 1.736, 15.009], [4.978, 6.034, 17.721], [1.823, 2.658, 23.231], [1.823, 7.907, 23.229], [3.421, 4.187, 18.32], [7.075, 6.618, 23.598], [3.46, 2.751, 19.707], [3.572, 5.243, 22.131], [5.323, 7.906, 23.23], [5.577, 0.706, 17.846], [6.881, 3.719, 16.349], [3.666, 5.503, 19.923], [6.974, 5.565, 19.854], [0.076, 10.493, 22.13], [0.051, 7.993, 19.528], [4.424, 8.668, 16.108], [0.071, 3.809, 23.655], [5.322, 9.373, 21.841], [1.804, 1.413, 19.522], [5.366, 1.774, 19.621], [3.578, 9.352, 18.11], [9.018, 1.715, 19.556], [5.332, 7.025, 19.593], [9.197, 1.676, 15.361], [0.074, 6.619, 23.597], [3.574, 1.369, 23.603], [1.824, 4.122, 21.839], [5.386, 2.102, 16.336], [7.179, 9.762, 18.396], [8.825, 9.377, 21.837], [1.825, 1.396, 21.649], [8.826, 6.648, 21.643], [8.823, 2.656, 23.224], [0.074, 9.06, 23.655], [7.289, 4.258, 18.271], [7.07, 3.807, 23.65], [5.32, 1.394, 21.643], [7.074, 1.367, 23.594], [8.863, 7.037, 19.52], [1.744, 6.997, 19.426], [5.323, 6.645, 21.646], [5.455, 8.591, 18.277], [5.321, 2.657, 23.224], [8.822, 4.126, 21.836], [8.828, 1.397, 21.641], [0.072, 5.242, 22.129], [1.826, 6.644, 21.646], [7.073, 10.491, 22.128], [0.121, 0.343, 19.99], [3.573, 3.81, 23.657], [1.562, 2.893, 17.917], [7.072, 5.242, 22.129], [3.573, 10.492, 22.135], [2.119, 8.032, 17.631], [0.365, 9.833, 16.093], [0.592, 6.266, 13.35], [4.283, 6.096, 15.052], [3.617, 0.2, 19.898], [1.826, 9.371, 21.837], [8.824, 7.909, 23.226], [6.957, 0.308, 20.083], [3.573, 6.617, 23.601], [0.073, 1.368, 23.601], [5.32, 4.124, 21.835], [3.494, 8.052, 19.732], [7.074, 9.058, 23.654], [7.225, 2.791, 19.698], [5.354, 3.376, 18.247], [10.399, 5.46, 19.925], [1.606, 5.331, 18.15], [9.423, 6.101, 13.829], [3.872, 0.872, 15.496], [7.244, 8.146, 19.823], [10.442, 0.554, 15.029], [3.557, 3.173, 16.421], [7.355, 3.544, 12.931], [1.079, 8.143, 15.889], [3.163, 8.299, 10.861], [3.852, 9.706, 14.501], [8.437, 8.441, 17.455], [9.424, 7.234, 15.276], [3.017, 5.876, 12.594], [0.296, 2.837, 20.007], [3.484, 7.015, 13.813], [9.157, 4.666, 14.678], [6.827, 7.042, 15.778], [2.385, 8.234, 14.38], [2.464, 1.726, 16.274], [8.515, 0.669, 18.015], [0.327, 4.098, 18.739], [8.472, 6.0, 17.652], [5.131, 7.061, 16.268]]}, "structure_after_r2SCAN": {"cell_angstrom": [10.5, 10.5, 29.0], "elements": "O O O O O O O O O Si O O Si Si O Si Si Si O O O O O O O Si O O O O O Si O O O O O O O O O O Si Si Si O Si O O O Si O O O Si Si O O Si Si Si O Si O Si Si O O Si O Si Si O Hf O O Hf Hf Hf O O Hf Hf O O O O Hf O O O O Hf Hf Hf Hf Hf O O O O Hf Hf O O O Hf O Hf O O O Hf Hf O O Hf O O Hf O Hf O O O Hf Hf O O O O O O Hf O O O O O O O O O O Ge O O Ge O O Mg O Mg O O O O Ge O O O Ge O Ge O Ge", "tags": "0110111011010100010100100010011100100001110011011111110100010000010011112111221212211112112211111122211222221222112122222212122111112212221211111111111111111111111111", "positions_angstrom": [[2.528, 2.356, 7.881], [2.594, 0.536, 17.619], [9.45, 0.18, 10.779], [9.384, 2.866, 5.608], [2.532, 2.046, 12.375], [1.254, 4.249, 11.682], [10.156, 10.374, 13.383], [5.701, 1.542, 8.266], [4.177, 1.805, 10.312], [1.882, 7.952, 10.021], [9.777, 0.232, 5.878], [1.256, 6.695, 10.822], [1.121, 2.605, 8.655], [9.431, 0.791, 12.269], [4.651, 5.591, 5.339], [5.046, 5.304, 8.493], [5.757, 1.38, 6.654], [9.923, 9.464, 9.86], [10.267, 6.33, 7.694], [7.875, 1.078, 12.594], [6.161, 8.542, 7.996], [0.676, 4.146, 8.499], [4.756, 8.161, 13.003], [8.3, 8.687, 6.327], [2.06, 7.514, 8.479], [2.782, 2.344, 6.263], [4.014, 10.399, 12.257], [6.246, 7.569, 5.553], [6.214, 5.723, 7.461], [9.372, 8.069, 10.417], [1.026, 9.319, 9.994], [1.56, 5.757, 12.101], [2.756, 3.814, 5.575], [6.211, 10.37, 6.179], [6.786, 2.22, 10.56], [10.495, 1.789, 7.814], [9.468, 9.701, 8.333], [2.093, 6.323, 6.17], [4.251, 1.66, 6.041], [5.64, 8.958, 10.545], [1.219, 2.112, 10.157], [7.179, 6.92, 10.052], [6.706, 8.83, 6.499], [8.045, 3.649, 6.195], [4.434, 8.952, 11.611], [6.582, 1.613, 14.841], [3.29, 5.213, 6.157], [9.358, 3.442, 18.133], [10.286, 2.194, 12.303], [4.798, 6.669, 9.342], [3.967, 1.51, 11.886], [5.406, 4.01, 9.366], [5.244, 2.107, 12.638], [8.592, 6.488, 12.35], [1.117, 7.121, 7.208], [6.814, 2.268, 12.186], [1.428, 1.684, 5.614], [7.371, 4.934, 5.367], [9.78, 4.975, 8.46], [1.197, 2.652, 11.678], [6.162, 5.963, 5.856], [6.855, 2.518, 6.218], [9.676, 9.382, 6.762], [8.59, 4.231, 7.635], [10.389, 1.69, 6.182], [5.98, 7.798, 9.436], [3.717, 4.89, 7.688], [0.492, 8.458, 6.517], [8.446, 7.153, 16.493], [9.26, 5.399, 9.944], [5.513, 2.412, 9.594], [8.625, 6.685, 10.729], [3.724, 9.017, 23.603], [8.041, 3.046, 14.724], [1.398, 1.771, 14.983], [5.121, 5.984, 17.663], [1.974, 2.617, 23.172], [1.975, 7.866, 23.17], [3.587, 4.16, 18.276], [7.226, 6.576, 23.539], [3.588, 2.717, 19.647], [3.724, 5.202, 22.072], [5.475, 7.865, 23.171], [5.697, 0.624, 17.788], [6.978, 3.676, 16.31], [3.821, 5.474, 19.87], [7.128, 5.512, 19.796], [0.228, 10.452, 22.072], [0.221, 7.936, 19.569], [4.491, 8.683, 16.062], [0.222, 3.767, 23.596], [5.473, 9.332, 21.783], [1.953, 1.37, 19.466], [5.497, 1.716, 19.565], [3.741, 9.325, 18.052], [9.174, 1.667, 19.488], [5.495, 6.977, 19.543], [9.296, 1.717, 15.301], [0.225, 6.578, 23.539], [3.726, 1.327, 23.545], [1.975, 4.081, 21.781], [5.482, 2.05, 16.286], [7.322, 9.701, 18.363], [8.977, 9.336, 21.779], [1.977, 1.354, 21.591], [8.978, 6.607, 21.585], [8.974, 2.615, 23.165], [0.226, 9.019, 23.597], [7.429, 4.197, 18.225], [7.222, 3.765, 23.592], [5.471, 1.353, 21.585], [7.226, 1.326, 23.536], [9.017, 7.005, 19.47], [1.912, 6.965, 19.379], [5.474, 6.604, 21.587], [5.634, 8.48, 18.14], [5.473, 2.616, 23.166], [8.974, 4.084, 21.778], [8.98, 1.356, 21.583], [0.224, 5.201, 22.07], [1.977, 6.603, 21.587], [7.225, 10.449, 22.07], [0.271, 0.309, 19.924], [3.725, 3.768, 23.598], [1.675, 2.812, 17.826], [7.224, 5.201, 22.07], [3.725, 10.45, 22.076], [2.24, 8.024, 17.603], [0.478, 9.866, 16.05], [0.676, 6.223, 13.369], [4.506, 6.139, 15.003], [3.783, 0.166, 19.848], [1.978, 9.33, 21.779], [8.976, 7.868, 23.167], [7.085, 0.246, 20.022], [3.724, 6.576, 23.542], [0.225, 1.326, 23.542], [5.472, 4.082, 21.776], [3.676, 8.024, 19.668], [7.225, 9.017, 23.596], [7.372, 2.723, 19.638], [5.493, 3.316, 18.214], [10.507, 5.402, 19.85], [1.758, 5.272, 18.114], [9.5, 6.14, 13.82], [3.948, 0.888, 15.433], [7.367, 8.098, 19.806], [10.544, 0.59, 14.994], [3.686, 3.179, 16.382], [7.379, 3.576, 12.883], [1.172, 8.161, 15.87], [3.2, 8.342, 10.826], [3.889, 9.713, 14.461], [8.686, 8.346, 17.556], [9.573, 7.256, 15.279], [3.102, 5.877, 12.587], [0.464, 2.806, 19.948], [3.607, 7.008, 13.802], [9.152, 4.723, 14.664], [6.986, 7.179, 15.801], [2.468, 8.2, 14.355], [2.552, 1.754, 16.262], [8.645, 0.608, 17.959], [0.462, 4.054, 18.668], [8.605, 5.924, 17.586], [5.284, 7.112, 16.272]]}, "run_times": ["melt and quench of 2 cells with the learned potential PET-MAD, 64 runs (166 atoms): 1,960 to 6,501 s each on 4 vCPUs (AMD EPYC, Intel Xeon).", "r²SCAN relaxation, 128 runs (166 atoms): 92 to 930 s each on 16 vCPUs (AMD EPYC, Intel Xeon).", "HSE06 single point, 4 runs (166 atoms): 463 to 975 s each on 16 vCPUs (AMD EPYC, Intel Xeon)."]}